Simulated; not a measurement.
{"formula": "V3Ir", "space_group": "Pm-3n", "property": "relaxed structure and ground state", "method": {"name": "MS2", "program": "VASP 6.6.1", "in_general": "The crystal is relaxed with density functional theory in VASP, a plane-wave PAW code, using MS2, a meta-GGA functional, with spin. DFT starts from a learned potential's guess (PET-MAD or PET-OMat) where that lies near the starting structure, and from the starting structure too where the guess goes far. A few collinear magnetic orders are tried wherever a moment survives, and the relaxation keeps the starting symmetry unless such an order lowers it. All this is at 0 K, for perfectly ordered crystals, without zero-point energy, spin–orbit coupling, a Hubbard U or long-range dispersion forces. VASP gives the energies, forces and stresses, and our own optimiser moves the atoms and the cell, with the stress corrected for the finite cutoff. In our tests, runs on one structure settled in states up to 0.17 eV per atom apart, and volumes were up to 8% too small."}, "structure": {"cell": {"a": 4.741}, "sites": [["V", "6c", 0.25, 0, 0.5], ["Ir", "2a", 0, 0, 0]], "relaxed_in": "MS2", "starting_structure": "a measured one from the Crystallography Open Database", "before_relaxation": {"space_group": "Pm-3n", "cell": {"a": 4.786}, "sites": [["V", "6c", 0.25, 0, 0.5], ["Ir", "2a", 0, 0, 0]]}}, "values": {"volume_Å3_per_atom": 13.32, "density_g_per_cm3": 10.76, "formation_energy_eV_per_atom": -0.536, "band_gap_eV": 0.0, "magnetic_order": "none"}, "measured": ["Measured at an unlisted temperature: a = 4.786 Å (Giessen et al., Journal of the Less-Common Metals 13, 62, 1967; COD 1523683). The relaxed volume is 2.8% smaller."], "notes_on_the_results": {"notes": ["Relaxed V₃Ir: space group Pm-3n, 8 atoms in the primitive cell, 13.32 Å³ per atom, 10.76 g/cm³", "Neighbours: V has 10 V (2 at 2.37 and 8 at 2.90 Å) and 4 Ir at 2.65 Å. Ir has 12 V at 2.65 Å [icosahedron].", "Formation energy: −0.536 eV per atom, from bcc V (space group Im-3m) and fcc Ir (space group Fm-3m).", "Magnetism: no moments. No lower state came from starting with parallel or opposed spins.", "Band gap (MS2): none, so it is a metal. The density of states at the Fermi level, averaged over about 0.1 eV, is 0.44 per eV per atom."]}, "run_times": {"this_calculation": ["VASP, MS2 single point, 7 runs (8 atoms): from 2.2 min (256 k-points, light settings) to 8.5 min (256 k-points, spin-polarised, light settings) on 4 vCPUs, summing to 35 min.", "VASP, MS2 single point, 3 runs (16 atoms, 128 k-points, spin-polarised, light settings): 9.3 to 28 min each on 16 vCPUs, summing to 50 min.", "The learned potential PET-OMat, finite-difference Hessian to precondition DFT's relaxation (8 atoms): 12 s on 4 vCPUs (AMD EPYC).", "VASP, MS2 relaxation (8 atoms, 256 k-points, 3 steps): 4.4 min on 16 vCPUs (Intel Xeon).", "VASP, MS2 single point with band energies (8 atoms, 500 k-points, bands at 72 k-points): 4.8 min on 16 vCPUs (AMD EPYC).", "Together these used 18 vCPU-hours."]}}